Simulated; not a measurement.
{"material": "YTe on Ga₂AsSb(001)", "family": "metallic compounds on III–V and II–VI semiconductors", "design": {"semiconductor": "Ga2AsSb", "face": "(001)", "contact": "YTe"}, "name": "YTe on Ga₂AsSb(001)", "semiconductor": "Ga2AsSb", "semiconductor_face": "(001)", "contact": "YTe", "contact_structure": "relaxed from COD 9008769", "contact_space_group": "Fm-3m", "spin": "none, so any magnetic order is left out", "terminating_element": null, "segregated_element": null, "method": "Periodic cells of alternating semiconductor and contact, each with two interfaces and its own orientation of the contact, which takes the strain. The learned potential PET-MAD chose each cell's endings and arrangement. Our DFT code then relaxed all but the semiconductor's middle in r²SCAN (PAW, 480 eV). A barrier joins r²SCAN's Fermi level to the bulk's HSE06 band edges through the electrostatic potential in that middle, with spin–orbit coupling in the valence edge. It and the interface energy are means of the cell's two interfaces. The interface energy is against the bulk semiconductor and the strained contact, whose strain energy is the learned potential's, at the chemical potentials given, which are in the middle of any range that is left free, and against the pure element for any added atoms. That with no reservoir has each cell at the potentials that favour it least, of those that the two crystals allow with the difference between the two mixed elements held as given. A relaxation has settled once its forces are under 0.12 eV/Å and the next step promises under 0.03 eV, or once they are under 0.35 eV/Å and two steps have gained under 0.03 eV.", "check_against_measurements": {"summary": "This method failed its comparison with measurements on such contacts. Against 47 published barriers of cleanly laid contacts on III–V crystals, nearly all pure metals and two on an antimony-covered face, it was 0.30 eV off (root mean square), and 0.19 eV too low on average. The difference between two contacts on one crystal was 0.22 eV off, which is worse than the 0.17 eV of predicting none, though the difference between two semiconductors under one metal did beat that. These compounds, the ordered alloys and interface energies are unchecked. So these values are this method's, and aren't known to be a real contact's.", "properties": {}}, "notes": ["arsenic's chemical potential is against its layers as r²SCAN relaxed them, which lie much further apart than in grey arsenic", "every interface is clean and at 0 K; the search lets the outer 3 to 4 Å of each crystal mix, which for a reactive metal can take up most or all of the contact, as that may be only 11 Å thick", "the search is short and can miss the lowest arrangement, and the barriers have no image lowering or band bending", "the k-mesh is shifted to leave out the zone's centre, so states at a band's very edge aren't sampled; a negative barrier means that the Fermi level lies in the band, and its size is rough", "VASP supplied the band edges' small steps from the k-mesh to the true extrema, and the spin–orbit shift", "the two mixed elements' chemical potentials differ as the energies of formation of GaAs and GaSb do, or as nearly as the contact allows", "Ga₂AsSb is an ordered crystal, which stands for the alloy with equal parts", "a parent compound's calculated gap is 0.2 to 0.4 eV too narrow, so this crystal's is probably narrower than the real alloy's"], "caution": "Some of these results are doubtful; see the notes after them.", "electron_barrier_eV": 0.09, "hole_barrier_eV": 0.32, "hse06_band_gap_eV": 0.41, "interface_energy_J_per_m2": -0.27, "interface_energy_with_no_reservoir_J_per_m2": 0.07, "values_are": "means over the cells", "cells_without_a_result": 0, "barrier_standard_error_eV": 0.25, "barrier_standard_error_is": "from these cells' scatter", "chemical_potentials_against_the_elements_eV": {"Ga": -0.2, "As": -0.63, "Sb": -0.2, "Y": -1.54, "Te": -1.54}, "cells": [{"contact_face": "(100)", "contact_strains_percent": [-4.2, -4.2], "area_angstrom2": 69.7, "formula": "As20Ga32Sb16Te20Y20", "electron_barrier_eV": 0.59, "hole_barrier_eV": -0.18, "interface_energy_J_per_m2": -0.55, "rough_electron_barriers_at_the_semiconductors_upper_and_lower_faces_from_the_field_in_its_middle_eV": [0.76, 0.42], "k_mesh": [4, 4, 1], "largest_force_eV_per_angstrom": 0.058, "relaxation_settled": true, "thickest_mixed_layer_angstrom": 0.0, "contact_atoms": 40, "contact_atoms_over_3.6_angstrom_from_the_semiconductors": 32, "structure_from_the_learned_potential": {"lattice_angstrom": [[8.351, 0.0, 0.0], [0.0, 8.351, 0.0], [2.095, 2.065, 42.336]], "species": ["Te", "Te", "Te", "Te", "Y", "Y", "Y", "Y", "As", "As", "As", "As", "Ga", "Ga", "Ga", "Ga", "Sb", "Sb", "Sb", "Sb", "Ga", "Ga", "Ga", "Ga", "As", "As", "As", "As", "Ga", "Ga", "Ga", "Ga", "Sb", "Sb", "Sb", "Sb", "Ga", "Ga", "Ga", "Ga", "As", "As", "As", "As", "Ga", "Ga", "Ga", "Ga", "Sb", "Sb", "Sb", "Sb", "Ga", "Ga", "Ga", "Ga", "As", "As", "As", "As", "Ga", "Ga", "Ga", "Ga", "Sb", "Sb", "Sb", "Sb", "Ga", "Ga", "Ga", "Ga", "As", "As", "As", "As", "Y", "Y", "Y", "Y", "Te", "Te", "Te", "Te", "Y", "Y", "Y", "Y", "Te", "Te", "Te", "Te", "Y", "Y", "Y", "Y", "Te", "Te", "Te", "Te", "Y", "Y", "Y", "Y", "Te", "Te", "Te", "Te"], "cartesian_positions_angstrom": [[6.26, 2.104, -16.387], [2.084, 2.104, -16.387], [6.26, 6.28, -16.387], [2.084, 6.28, -16.387], [8.347, 8.369, -15.183], [4.172, 8.369, -15.183], [8.347, 4.193, -15.183], [4.172, 4.193, -15.183], [6.259, 8.355, -13.24], [2.084, 4.179, -13.24], [2.084, 8.355, -13.24], [6.259, 4.179, -13.24], [2.087, 2.089, -11.874], [2.087, 6.265, -11.874], [6.263, 2.089, -11.874], [6.262, 6.265, -11.874], [8.35, 2.094, -10.253], [8.35, 6.27, -10.253], [4.174, 2.094, -10.253], [4.174, 6.269, -10.253], [8.353, 8.357, -8.678], [4.177, 8.357, -8.679], [0.002, 4.181, -8.679], [4.177, 4.181, -8.679], [6.265, 8.356, -7.284], [6.265, 4.18, -7.284], [2.089, 0.004, -7.285], [2.089, 4.18, -7.284], [6.263, 6.268, -5.918], [6.263, 2.092, -5.918], [2.088, 6.268, -5.918], [2.088, 2.092, -5.918], [8.351, 6.264, -4.326], [0.0, 2.088, -4.326], [4.176, 6.264, -4.326], [4.176, 2.088, -4.326], [0.0, 0.0, -2.748], [0.0, 4.176, -2.748], [4.176, 0.0, -2.748], [4.176, 4.176, -2.748], [6.264, 8.351, -1.374], [6.264, 4.176, -1.374], [2.088, 0.0, -1.374], [2.088, 4.176, -1.374], [6.264, 6.264, 0.0], [6.264, 2.088, 0.0], [2.088, 6.264, 0.0], [2.088, 2.088, 0.0], [8.351, 6.264, 1.579], [0.0, 2.088, 1.579], [4.176, 6.264, 1.579], [4.176, 2.088, 1.579], [0.0, 0.0, 3.158], [0.0, 4.176, 3.158], [4.176, 0.0, 3.158], [4.176, 4.176, 3.158], [6.264, 8.351, 4.531], [6.264, 4.176, 4.531], [2.088, 0.0, 4.531], [2.088, 4.176, 4.531], [6.263, 6.264, 5.924], [6.263, 2.088, 5.924], [2.087, 6.264, 5.924], [2.087, 2.088, 5.924], [-0.0, 6.26, 7.5], [4.175, 2.084, 7.5], [-0.0, 2.084, 7.5], [4.175, 6.26, 7.5], [4.177, -0.005, 9.112], [0.001, 4.171, 9.112], [4.177, 4.171, 9.112], [0.001, -0.005, 9.112], [6.264, -0.007, 10.482], [2.088, -0.007, 10.482], [6.264, 4.169, 10.482], [2.088, 4.169, 10.482], [6.255, 6.257, 12.424], [2.079, 2.082, 12.424], [6.255, 2.082, 12.424], [2.079, 6.257, 12.424], [-0.007, 4.166, 13.624], [4.169, 4.166, 13.624], [4.169, -0.01, 13.624], [-0.007, -0.01, 13.624], [4.166, 8.332, 16.768], [4.166, 4.157, 16.768], [-0.01, 8.333, 16.768], [-0.01, 4.157, 16.768], [2.079, 2.07, 16.589], [2.079, 6.246, 16.589], [6.255, 2.07, 16.589], [6.255, 6.246, 16.589], [2.088, 6.254, 19.77], [2.088, 2.078, 19.77], [6.263, 6.254, 19.77], [6.263, 2.078, 19.77], [0.0, 8.343, 19.788], [0.0, 4.167, 19.788], [4.176, 8.343, 19.788], [4.176, 4.167, 19.788], [0.004, 4.168, 22.81], [0.004, 8.344, 22.81], [4.179, 4.168, 22.81], [4.179, 8.344, 22.81], [6.268, 6.257, 22.968], [6.268, 2.082, 22.968], [2.092, 6.257, 22.968], [2.092, 2.082, 22.968]]}, "structure_relaxed_in_r2scan": {"lattice_angstrom": [[8.351, 0.0, 0.0], [0.0, 8.351, 0.0], [2.088, 2.069, 42.522]], "species": ["Te", "Te", "Te", "Te", "Y", "Y", "Y", "Y", "As", "As", "As", "As", "Ga", "Ga", "Ga", "Ga", "Sb", "Sb", "Sb", "Sb", "Ga", "Ga", "Ga", "Ga", "As", "As", "As", "As", "Ga", "Ga", "Ga", "Ga", "Sb", "Sb", "Sb", "Sb", "Ga", "Ga", "Ga", "Ga", "As", "As", "As", "As", "Ga", "Ga", "Ga", "Ga", "Sb", "Sb", "Sb", "Sb", "Ga", "Ga", "Ga", "Ga", "As", "As", "As", "As", "Ga", "Ga", "Ga", "Ga", "Sb", "Sb", "Sb", "Sb", "Ga", "Ga", "Ga", "Ga", "As", "As", "As", "As", "Y", "Y", "Y", "Y", "Te", "Te", "Te", "Te", "Y", "Y", "Y", "Y", "Te", "Te", "Te", "Te", "Y", "Y", "Y", "Y", "Te", "Te", "Te", "Te", "Y", "Y", "Y", "Y", "Te", "Te", "Te", "Te"], "cartesian_positions_angstrom": [[6.26, 2.095, -16.385], [2.084, 2.095, -16.385], [6.26, 6.271, -16.385], [2.084, 6.271, -16.385], [8.347, 8.358, -15.131], [4.172, 8.358, -15.131], [8.347, 4.183, -15.131], [4.172, 4.183, -15.131], [6.26, 8.357, -13.235], [2.084, 4.181, -13.235], [2.084, 8.357, -13.235], [6.26, 4.181, -13.235], [2.086, 2.093, -11.854], [2.086, 6.268, -11.854], [6.261, 2.093, -11.854], [6.261, 6.268, -11.854], [8.349, 2.092, -10.265], [8.349, 6.268, -10.265], [4.174, 2.092, -10.265], [4.174, 6.268, -10.265], [8.351, 8.355, -8.678], [4.175, 8.355, -8.678], [-0.0, 4.179, -8.678], [4.175, 4.179, -8.678], [6.263, 8.354, -7.296], [6.263, 4.179, -7.296], [2.088, 0.003, -7.296], [2.088, 4.179, -7.296], [6.264, 6.266, -5.909], [6.264, 2.09, -5.909], [2.088, 6.266, -5.909], [2.088, 2.09, -5.909], [8.351, 6.264, -4.326], [0.0, 2.088, -4.326], [4.176, 6.264, -4.326], [4.176, 2.088, -4.326], [0.0, 0.0, -2.748], [0.0, 4.176, -2.748], [4.176, 0.0, -2.748], [4.176, 4.176, -2.748], [6.264, 8.351, -1.374], [6.264, 4.176, -1.374], [2.088, 0.0, -1.374], [2.088, 4.176, -1.374], [6.264, 6.264, 0.0], [6.264, 2.088, 0.0], [2.088, 6.264, 0.0], [2.088, 2.088, 0.0], [8.351, 6.264, 1.579], [0.0, 2.088, 1.579], [4.176, 6.264, 1.579], [4.176, 2.088, 1.579], [0.0, 0.0, 3.158], [0.0, 4.176, 3.158], [4.176, 0.0, 3.158], [4.176, 4.176, 3.158], [6.264, 8.351, 4.531], [6.264, 4.176, 4.531], [2.088, 0.0, 4.531], [2.088, 4.176, 4.531], [6.263, 6.263, 5.925], [6.263, 2.088, 5.925], [2.087, 6.263, 5.924], [2.087, 2.088, 5.925], [-0.001, 6.262, 7.503], [4.175, 2.086, 7.503], [-0.001, 2.086, 7.503], [4.175, 6.262, 7.503], [4.174, -0.002, 9.108], [-0.001, 4.173, 9.108], [4.174, 4.173, 9.108], [-0.001, -0.002, 9.108], [6.262, -0.004, 10.478], [2.086, -0.004, 10.478], [6.262, 4.172, 10.478], [2.086, 4.172, 10.478], [6.262, 6.259, 12.399], [2.086, 2.084, 12.399], [6.262, 2.084, 12.399], [2.086, 6.259, 12.399], [-0.002, 4.17, 13.637], [4.174, 4.17, 13.637], [4.174, -0.005, 13.637], [-0.002, -0.005, 13.637], [4.174, 8.344, 16.798], [4.174, 4.168, 16.798], [-0.002, 8.344, 16.798], [-0.002, 4.168, 16.798], [2.086, 2.08, 16.426], [2.086, 6.256, 16.426], [6.262, 2.08, 16.426], [6.262, 6.256, 16.426], [2.086, 6.256, 19.529], [2.086, 2.08, 19.529], [6.261, 6.256, 19.529], [6.261, 2.08, 19.529], [-0.002, 8.343, 19.906], [-0.002, 4.168, 19.906], [4.173, 8.343, 19.906], [4.174, 4.168, 19.906], [-0.002, 4.165, 23.074], [-0.002, 8.341, 23.074], [4.174, 4.165, 23.074], [4.174, 8.341, 23.074], [6.262, 6.253, 22.773], [6.262, 2.077, 22.773], [2.086, 6.253, 22.773], [2.086, 2.077, 22.773]]}}, {"contact_face": "(110)", "contact_strains_percent": [1.6, -4.2], "area_angstrom2": 104.6, "formula": "As30Ga54Sb29Te23Y27", "electron_barrier_eV": -0.23, "hole_barrier_eV": 0.64, "interface_energy_J_per_m2": -0.05, "rough_electron_barriers_at_the_semiconductors_upper_and_lower_faces_from_the_field_in_its_middle_eV": [-0.1, -0.35], "k_mesh": [4, 2, 1], "largest_force_eV_per_angstrom": 0.084, "relaxation_settled": true, "thickest_mixed_layer_angstrom": 2.8, "contact_atoms": 50, "contact_atoms_over_3.6_angstrom_from_the_semiconductors": 36, "structure_from_the_learned_potential": {"lattice_angstrom": [[8.351, 0.0, 0.0], [0.0, 12.527, 0.0], [4.034, -3.311, 43.164]], "species": ["Te", "Te", "Y", "Y", "Y", "Y", "Te", "Te", "Te", "Te", "Te", "Te", "Y", "Y", "As", "Y", "As", "Y", "Y", "Y", "As", "As", "As", "As", "Ga", "Ga", "Ga", "Ga", "Ga", "Ga", "Sb", "Sb", "Sb", "Sb", "Sb", "Sb", "Ga", "Ga", "Ga", "Ga", "Ga", "Ga", "As", "As", "As", "As", "As", "As", "Ga", "Ga", "Ga", "Ga", "Ga", "Ga", "Sb", "Sb", "Sb", "Sb", "Sb", "Sb", "Ga", "Ga", "Ga", "Ga", "Ga", "Ga", "As", "As", "As", "As", "As", "As", "Ga", "Ga", "Ga", "Ga", "Ga", "Ga", "Sb", "Sb", "Sb", "Sb", "Sb", "Sb", "Ga", "Ga", "Ga", "Ga", "Ga", "Ga", "As", "As", "As", "As", "As", "As", "Ga", "Ga", "Ga", "Ga", "Ga", "Ga", "Sb", "Sb", "Sb", "Sb", "Sb", "Sb", "Ga", "Ga", "Ga", "Ga", "Ga", "Ga", "As", "As", "As", "As", "As", "As", "Ga", "Ga", "Ga", "Ga", "Ga", "Y", "Ga", "Y", "Y", "Sb", "Sb", "Sb", "Sb", "Sb", "Te", "Y", "Te", "Te", "Y", "Y", "Y", "Y", "Y", "Te", "Te", "Te", "Te", "Y", "Te", "Y", "Te", "Y", "Te", "Y", "Te", "Y", "Te", "Y", "Te", "Y", "Te", "Y", "Te"], "cartesian_positions_angstrom": [[6.305, 3.36, -18.765], [2.07, 3.361, -18.765], [2.067, 0.276, -18.736], [6.285, 0.274, -18.769], [2.139, 6.474, -18.683], [6.217, 6.478, -18.674], [2.075, 9.64, -18.643], [6.268, 9.643, -18.646], [4.177, 6.126, -16.581], [8.355, 6.52, -16.584], [4.186, 0.48, -16.612], [8.342, 0.178, -16.561], [8.348, 9.608, -16.055], [4.175, 11.011, -14.283], [2.05, 9.06, -14.124], [8.349, 2.092, -14.096], [6.295, 9.057, -14.125], [4.176, 2.284, -14.086], [4.172, 6.991, -13.743], [8.352, 6.552, -13.554], [6.307, 4.14, -13.484], [2.042, 4.139, -13.484], [2.117, 0.344, -13.258], [6.236, 0.344, -13.254], [1.975, 10.603, -12.105], [6.377, 10.599, -12.105], [2.158, 6.31, -11.748], [6.198, 6.311, -11.749], [6.241, 2.324, -11.702], [2.115, 2.321, -11.703], [4.175, 10.405, -10.528], [8.352, 10.431, -10.4], [8.35, 6.182, -10.177], [8.353, 2.111, -10.181], [4.177, 2.145, -10.127], [4.176, 6.156, -10.095], [4.178, 12.412, -8.771], [4.178, 8.409, -8.74], [8.354, 8.372, -8.715], [0.001, 12.46, -8.705], [8.356, 4.134, -8.548], [4.179, 4.124, -8.46], [6.254, -0.032, -7.348], [6.285, 4.188, -7.188], [6.262, 8.394, -7.341], [2.1, 12.495, -7.348], [2.074, 4.187, -7.188], [2.093, 8.393, -7.34], [6.264, 10.449, -5.912], [6.264, 2.041, -5.898], [6.265, 6.326, -5.894], [2.087, 10.449, -5.912], [2.087, 2.041, -5.898], [2.086, 6.325, -5.894], [0.0, 10.439, -4.326], [8.351, 2.088, -4.326], [0.0, 6.264, -4.326], [4.176, 10.439, -4.326], [4.176, 2.088, -4.326], [4.176, 6.264, -4.326], [0.0, 0.0, -2.748], [8.351, 4.176, -2.748], [8.351, 8.351, -2.748], [4.176, 12.527, -2.748], [4.176, 4.176, -2.748], [4.176, 8.351, -2.748], [6.264, 0.0, -1.374], [6.264, 4.176, -1.374], [6.264, 8.351, -1.374], [2.088, 12.527, -1.374], [2.088, 4.176, -1.374], [2.088, 8.351, -1.374], [6.264, 10.439, 0.0], [6.264, 2.088, 0.0], [6.264, 6.264, 0.0], [2.088, 10.439, 0.0], [2.088, 2.088, 0.0], [2.088, 6.264, 0.0], [0.0, 10.439, 1.579], [8.351, 2.088, 1.579], [0.0, 6.264, 1.579], [4.176, 10.439, 1.579], [4.176, 2.088, 1.579], [4.176, 6.264, 1.579], [0.0, 0.0, 3.158], [8.351, 4.176, 3.158], [8.351, 8.351, 3.158], [4.176, 12.527, 3.158], [4.176, 4.176, 3.158], [4.176, 8.351, 3.158], [6.264, 0.0, 4.531], [6.264, 4.176, 4.531], [6.264, 8.351, 4.531], [2.088, 12.527, 4.531], [2.088, 4.176, 4.531], [2.088, 8.351, 4.531], [6.26, 10.457, 5.94], [6.276, 2.071, 5.934], [6.251, 6.266, 5.856], [2.081, 10.465, 5.926], [2.091, 2.062, 5.927], [2.085, 6.265, 5.842], [0.002, 6.258, 7.374], [4.157, 6.257, 7.385], [4.178, 2.063, 7.547], [0.016, 2.082, 7.569], [4.154, 10.445, 7.559], [0.004, 10.446, 7.568], [4.164, 4.223, 8.998], [0.09, 4.262, 9.021], [0.035, 8.263, 9.011], [4.116, 8.278, 9.013], [8.32, 0.001, 9.196], [4.148, -0.003, 9.188], [6.298, 4.29, 10.248], [6.254, 8.179, 10.259], [2.14, 4.439, 10.405], [2.066, 8.139, 10.45], [2.047, 0.044, 10.792], [6.208, 12.478, 10.795], [2.015, 10.162, 11.77], [6.186, 2.434, 11.783], [6.156, 6.207, 11.92], [6.18, 9.936, 11.915], [1.996, 2.598, 11.941], [3.236, 6.253, 12.554], [0.206, 6.757, 12.751], [8.262, 0.039, 13.129], [4.072, 0.02, 13.13], [4.18, 3.12, 13.395], [3.996, 9.448, 13.382], [8.157, 3.052, 13.398], [-0.005, 9.524, 13.429], [1.86, 6.2, 15.323], [6.145, 0.082, 15.438], [1.961, 3.082, 15.467], [1.99, 12.486, 15.444], [6.1, 6.43, 15.473], [6.127, 9.491, 15.541], [3.966, 6.334, 17.507], [8.23, 6.285, 17.538], [8.234, 0.038, 17.646], [4.058, 0.066, 17.67], [8.156, 3.154, 17.697], [4.101, 3.188, 17.69], [3.963, 9.469, 17.705], [8.285, 9.442, 17.706], [6.112, 3.161, 19.957], [1.948, 0.051, 19.917], [6.129, 9.448, 19.898], [1.929, 6.311, 19.932], [1.963, 3.167, 19.911], [6.153, 0.044, 19.917], [1.942, 9.456, 19.973], [6.109, 6.305, 19.908], [4.046, 0.044, 22.166], [8.19, 9.429, 22.178], [4.029, 6.321, 22.224], [8.221, 3.193, 22.174], [8.222, 0.038, 22.216], [4.055, 9.437, 22.155], [8.2, 6.314, 22.257], [4.026, 3.193, 22.212]]}, "structure_relaxed_in_r2scan": {"lattice_angstrom": [[8.351, 0.0, 0.0], [0.0, 12.527, 0.0], [4.032, -3.33, 43.189]], "species": ["Te", "Te", "Y", "Y", "Y", "Y", "Te", "Te", "Te", "Te", "Te", "Te", "Y", "Y", "As", "Y", "As", "Y", "Y", "Y", "As", "As", "As", "As", "Ga", "Ga", "Ga", "Ga", "Ga", "Ga", "Sb", "Sb", "Sb", "Sb", "Sb", "Sb", "Ga", "Ga", "Ga", "Ga", "Ga", "Ga", "As", "As", "As", "As", "As", "As", "Ga", "Ga", "Ga", "Ga", "Ga", "Ga", "Sb", "Sb", "Sb", "Sb", "Sb", "Sb", "Ga", "Ga", "Ga", "Ga", "Ga", "Ga", "As", "As", "As", "As", "As", "As", "Ga", "Ga", "Ga", "Ga", "Ga", "Ga", "Sb", "Sb", "Sb", "Sb", "Sb", "Sb", "Ga", "Ga", "Ga", "Ga", "Ga", "Ga", "As", "As", "As", "As", "As", "As", "Ga", "Ga", "Ga", "Ga", "Ga", "Ga", "Sb", "Sb", "Sb", "Sb", "Sb", "Sb", "Ga", "Ga", "Ga", "Ga", "Ga", "Ga", "As", "As", "As", "As", "As", "As", "Ga", "Ga", "Ga", "Ga", "Ga", "Y", "Ga", "Y", "Y", "Sb", "Sb", "Sb", "Sb", "Sb", "Te", "Y", "Te", "Te", "Y", "Y", "Y", "Y", "Y", "Te", "Te", "Te", "Te", "Y", "Te", "Y", "Te", "Y", "Te", "Y", "Te", "Y", "Te", "Y", "Te", "Y", "Te", "Y", "Te"], "cartesian_positions_angstrom": [[6.305, 3.366, -18.789], [2.066, 3.369, -18.793], [2.065, 0.284, -18.761], [6.293, 0.285, -18.765], [2.145, 6.468, -18.687], [6.212, 6.462, -18.672], [2.084, 9.638, -18.639], [6.253, 9.648, -18.632], [4.173, 6.136, -16.528], [8.357, 6.524, -16.556], [4.179, 0.522, -16.624], [8.353, 0.189, -16.543], [8.35, 9.63, -16.127], [4.176, 11.056, -14.367], [2.051, 9.106, -14.134], [8.351, 2.06, -14.096], [6.3, 9.105, -14.134], [4.178, 2.308, -14.124], [4.177, 7.08, -13.729], [8.354, 6.776, -13.567], [6.319, 4.107, -13.424], [2.034, 4.106, -13.424], [2.141, 0.357, -13.215], [6.212, 0.357, -13.215], [1.993, 10.615, -12.109], [6.36, 10.615, -12.109], [2.147, 6.189, -11.77], [6.206, 6.191, -11.77], [6.231, 2.319, -11.674], [2.124, 2.319, -11.675], [4.176, 10.399, -10.511], [8.352, 10.435, -10.411], [8.353, 6.178, -10.201], [8.353, 2.121, -10.166], [4.177, 2.158, -10.093], [4.177, 6.145, -10.124], [4.177, 12.417, -8.774], [4.176, 8.393, -8.758], [8.353, 8.361, -8.742], [0.001, 12.465, -8.715], [8.354, 4.156, -8.554], [4.178, 4.149, -8.456], [6.253, -0.038, -7.341], [6.286, 4.181, -7.183], [6.262, 8.38, -7.346], [2.1, 12.489, -7.341], [2.069, 4.181, -7.183], [2.092, 8.38, -7.345], [6.264, 10.437, -5.918], [6.264, 2.04, -5.903], [6.266, 6.314, -5.901], [2.087, 10.437, -5.918], [2.088, 2.04, -5.903], [2.086, 6.314, -5.901], [0.0, 10.439, -4.326], [8.351, 2.088, -4.326], [0.0, 6.264, -4.326], [4.176, 10.439, -4.326], [4.176, 2.088, -4.326], [4.176, 6.264, -4.326], [0.0, 0.0, -2.748], [8.351, 4.176, -2.748], [8.351, 8.351, -2.748], [4.176, 12.527, -2.748], [4.176, 4.176, -2.748], [4.176, 8.351, -2.748], [6.264, 0.0, -1.374], [6.264, 4.176, -1.374], [6.264, 8.351, -1.374], [2.088, 12.527, -1.374], [2.088, 4.176, -1.374], [2.088, 8.351, -1.374], [6.264, 10.439, 0.0], [6.264, 2.088, 0.0], [6.264, 6.264, 0.0], [2.088, 10.439, 0.0], [2.088, 2.088, 0.0], [2.088, 6.264, 0.0], [0.0, 10.439, 1.579], [8.351, 2.088, 1.579], [0.0, 6.264, 1.579], [4.176, 10.439, 1.579], [4.176, 2.088, 1.579], [4.176, 6.264, 1.579], [0.0, 0.0, 3.158], [8.351, 4.176, 3.158], [8.351, 8.351, 3.158], [4.176, 12.527, 3.158], [4.176, 4.176, 3.158], [4.176, 8.351, 3.158], [6.264, 0.0, 4.531], [6.264, 4.176, 4.531], [6.264, 8.351, 4.531], [2.088, 12.527, 4.531], [2.088, 4.176, 4.531], [2.088, 8.351, 4.531], [6.272, 10.459, 5.946], [6.278, 2.071, 5.945], [6.254, 6.266, 5.874], [2.085, 10.471, 5.925], [2.093, 2.06, 5.93], [2.089, 6.264, 5.859], [0.007, 6.264, 7.383], [4.16, 6.273, 7.399], [4.178, 2.074, 7.528], [0.023, 2.086, 7.55], [4.164, 10.476, 7.52], [0.019, 10.455, 7.548], [4.164, 4.221, 9.008], [0.082, 4.248, 9.028], [0.054, 8.291, 9.015], [4.126, 8.334, 8.998], [8.322, 0.007, 9.207], [4.15, 0.01, 9.196], [6.298, 4.336, 10.261], [6.262, 8.22, 10.227], [2.13, 4.405, 10.403], [2.098, 8.129, 10.42], [2.061, 0.032, 10.768], [6.22, 12.521, 10.779], [2.013, 10.155, 11.772], [6.194, 2.435, 11.77], [6.091, 6.285, 11.923], [6.188, 9.991, 11.89], [1.996, 2.514, 11.916], [3.134, 6.229, 12.626], [0.125, 6.729, 12.784], [8.244, -0.003, 13.199], [4.056, 0.013, 13.214], [4.17, 3.11, 13.379], [4.015, 9.429, 13.362], [8.175, 3.02, 13.387], [-0.013, 9.485, 13.413], [1.849, 6.176, 15.391], [6.151, 0.059, 15.451], [1.969, 3.103, 15.485], [1.982, 12.485, 15.453], [6.076, 6.39, 15.511], [6.147, 9.452, 15.525], [3.967, 6.316, 17.565], [8.222, 6.258, 17.582], [8.237, 0.027, 17.66], [4.055, 0.054, 17.659], [8.156, 3.136, 17.708], [4.1, 3.164, 17.72], [3.978, 9.458, 17.717], [8.285, 9.425, 17.708], [6.127, 3.171, 20.011], [1.951, 0.046, 19.918], [6.138, 9.435, 19.952], [1.923, 6.296, 19.955], [1.951, 3.172, 19.96], [6.146, 0.04, 19.914], [1.938, 9.435, 20.01], [6.1, 6.306, 19.936], [4.041, 0.033, 22.164], [8.203, 9.426, 22.212], [4.019, 6.325, 22.252], [8.224, 3.182, 22.22], [8.219, 0.035, 22.208], [4.045, 9.432, 22.186], [8.196, 6.308, 22.271], [4.026, 3.188, 22.258]]}}, {"contact_face": "(100)", "contact_strains_percent": [-4.2, -4.2], "area_angstrom2": 87.2, "formula": "As20Ga36Sb20Te25Y27", "electron_barrier_eV": -0.1, "hole_barrier_eV": 0.51, "interface_energy_J_per_m2": -0.2, "k_mesh": [4, 4, 1], "largest_force_eV_per_angstrom": 0.09, "relaxation_settled": true, "thickest_mixed_layer_angstrom": 0.5, "contact_atoms": 52, "contact_atoms_over_3.6_angstrom_from_the_semiconductors": 34, "structure_from_the_learned_potential": {"lattice_angstrom": [[4.176, 8.351, 0.0], [-8.351, 4.176, 0.0], [-4.093, -1.311, 40.354]], "species": ["Te", "Te", "Te", "Te", "Y", "Te", "Y", "Y", "Y", "Y", "Y", "Sb", "Sb", "Sb", "Sb", "Sb", "Ga", "Ga", "Ga", "Ga", "Ga", "As", "As", "As", "As", "As", "Ga", "Ga", "Ga", "Ga", "Ga", "Sb", "Sb", "Sb", "Sb", "Sb", "Ga", "Ga", "Ga", "Ga", "Ga", "As", "As", "As", "As", "As", "Ga", "Ga", "Ga", "Ga", "Ga", "Sb", "Sb", "Sb", "Sb", "Sb", "Ga", "Ga", "Ga", "Ga", "Ga", "As", "As", "As", "As", "As", "Ga", "Ga", "Ga", "Ga", "Ga", "Sb", "Sb", "Sb", "Sb", "Sb", "Ga", "Ga", "Ga", "Ga", "Ga", "As", "As", "As", "As", "As", "Y", "Ga", "Y", "Y", "Y", "Y", "Y", "Te", "Te", "Te", "Te", "Te", "Y", "Y", "Y", "Y", "Y", "Te", "Te", "Te", "Te", "Te", "Y", "Y", "Y", "Y", "Y", "Te", "Te", "Te", "Te", "Te", "Y", "Y", "Y", "Y", "Y", "Te", "Te", "Te", "Te", "Te"], "cartesian_positions_angstrom": [[-6.942, 6.927, -13.8], [-4.163, 3.523, -13.842], [-3.347, 9.544, -13.822], [-0.93, 6.184, -13.712], [-3.97, 6.531, -14.024], [2.73, 8.491, -13.456], [2.066, 5.579, -12.703], [-6.692, 4.155, -12.106], [-2.063, 4.121, -11.546], [-2.113, 8.254, -11.31], [2.041, 8.538, -10.51], [-4.333, 6.166, -10.658], [-4.39, 2.207, -10.463], [-4.212, 10.459, -10.346], [0.154, 2.184, -10.342], [0.016, 6.196, -10.288], [-4.231, 8.256, -8.785], [-4.168, 4.229, -8.723], [-8.236, 4.266, -8.596], [0.076, 4.168, -8.573], [-0.143, 8.419, -8.56], [-6.202, 4.204, -7.267], [2.148, 4.164, -7.281], [2.076, 8.378, -7.294], [-2.083, 4.171, -7.326], [-2.194, 8.324, -7.28], [-2.092, 10.448, -5.896], [-6.256, 6.279, -5.876], [2.095, 6.26, -5.908], [-2.095, 2.117, -5.901], [-2.091, 6.226, -5.894], [-4.176, 2.088, -4.326], [-4.176, 6.264, -4.326], [-4.176, 10.439, -4.326], [0.0, 2.088, -4.326], [0.0, 6.264, -4.326], [-4.176, 4.176, -2.748], [-4.176, 8.351, -2.748], [0.0, 0.0, -2.748], [0.0, 4.176, -2.748], [0.0, 8.351, -2.748], [-6.264, 4.176, -1.374], [2.088, 4.176, -1.374], [2.088, 8.351, -1.374], [-2.088, 4.176, -1.374], [-2.088, 8.351, -1.374], [-2.088, 10.439, 0.0], [-6.264, 6.264, 0.0], [2.088, 6.264, 0.0], [-2.088, 2.088, 0.0], [-2.088, 6.264, 0.0], [-4.176, 2.088, 1.579], [-4.176, 6.264, 1.579], [-4.176, 10.439, 1.579], [0.0, 2.088, 1.579], [0.0, 6.264, 1.579], [-4.176, 4.176, 3.158], [-4.176, 8.351, 3.158], [0.0, 0.0, 3.158], [0.0, 4.176, 3.158], [0.0, 8.351, 3.158], [-6.264, 4.176, 4.531], [2.088, 4.176, 4.531], [2.088, 8.351, 4.531], [-2.088, 4.176, 4.531], [-2.088, 8.351, 4.531], [-2.058, 10.432, 5.89], [-6.285, 6.263, 5.877], [2.015, 6.267, 5.893], [-2.096, 2.098, 5.882], [-2.014, 6.265, 5.921], [-4.203, 10.478, 7.405], [0.018, 10.335, 7.501], [-0.012, 2.207, 7.473], [-4.172, 6.1, 7.446], [0.019, 6.267, 7.625], [-4.356, 8.262, 8.807], [-0.004, 0.141, 8.969], [0.042, 4.178, 9.239], [-4.2, 3.998, 9.111], [0.151, 8.35, 9.255], [-2.188, 8.415, 10.418], [2.297, 8.467, 10.649], [-6.327, 4.08, 10.56], [-6.221, 8.3, 10.643], [-2.177, 4.103, 10.677], [-4.255, 10.37, 10.747], [-0.987, 6.303, 11.13], [-4.291, 6.227, 11.187], [0.274, 1.165, 12.612], [-1.25, 10.29, 12.68], [1.238, 6.796, 12.926], [-2.085, 4.404, 13.603], [-2.61, 1.411, 13.974], [-4.109, 10.768, 13.774], [-5.12, 4.849, 13.863], [0.831, 3.902, 13.956], [-1.692, 7.426, 13.967], [-4.21, 10.652, 17.218], [-2.566, 1.446, 17.226], [-5.082, 4.84, 17.228], [0.808, 3.95, 17.199], [-1.697, 7.339, 17.209], [0.352, 1.04, 16.636], [-2.148, 4.394, 16.752], [-4.618, 7.742, 16.663], [1.225, 6.874, 16.634], [-1.296, 10.269, 16.652], [0.376, 1.049, 19.689], [-2.14, 4.404, 19.789], [-4.627, 7.734, 19.742], [1.204, 6.899, 19.719], [-1.29, 10.226, 19.733], [0.793, 3.965, 20.306], [-1.71, 7.317, 20.325], [-4.221, 10.67, 20.302], [-2.529, 1.475, 20.327], [-5.071, 4.807, 20.337], [0.838, 3.979, 23.517], [-1.713, 7.339, 23.952], [-4.264, 10.659, 23.543], [-2.564, 1.514, 23.564], [-5.058, 4.789, 23.607], [1.147, 6.93, 23.056], [-1.324, 10.207, 23.07], [0.367, 1.057, 23.22], [-2.113, 4.459, 23.168], [-4.576, 7.711, 23.084]]}, "structure_relaxed_in_r2scan": {"lattice_angstrom": [[4.176, 8.351, 0.0], [-8.351, 4.176, 0.0], [-4.025, -1.742, 40.254]], "species": ["Te", "Te", "Te", "Te", "Y", "Te", "Y", "Y", "Y", "Y", "Y", "Sb", "Sb", "Sb", "Sb", "Sb", "Ga", "Ga", "Ga", "Ga", "Ga", "As", "As", "As", "As", "As", "Ga", "Ga", "Ga", "Ga", "Ga", "Sb", "Sb", "Sb", "Sb", "Sb", "Ga", "Ga", "Ga", "Ga", "Ga", "As", "As", "As", "As", "As", "Ga", "Ga", "Ga", "Ga", "Ga", "Sb", "Sb", "Sb", "Sb", "Sb", "Ga", "Ga", "Ga", "Ga", "Ga", "As", "As", "As", "As", "As", "Ga", "Ga", "Ga", "Ga", "Ga", "Sb", "Sb", "Sb", "Sb", "Sb", "Ga", "Ga", "Ga", "Ga", "Ga", "As", "As", "As", "As", "As", "Y", "Ga", "Y", "Y", "Y", "Y", "Y", "Te", "Te", "Te", "Te", "Te", "Y", "Y", "Y", "Y", "Y", "Te", "Te", "Te", "Te", "Te", "Y", "Y", "Y", "Y", "Y", "Te", "Te", "Te", "Te", "Te", "Y", "Y", "Y", "Y", "Y", "Te", "Te", "Te", "Te", "Te"], "cartesian_positions_angstrom": [[-7.059, 7.226, -13.802], [-4.244, 3.744, -14.104], [-3.362, 9.776, -13.801], [-0.984, 6.524, -13.868], [-4.05, 6.731, -13.806], [2.668, 8.865, -13.401], [2.016, 5.898, -12.82], [-6.676, 4.238, -12.122], [-1.737, 3.881, -12.151], [-2.04, 8.346, -11.192], [1.84, 8.605, -10.383], [-4.204, 6.109, -10.778], [-4.308, 2.484, -10.864], [-4.235, 10.535, -10.342], [0.14, 2.092, -10.201], [0.0, 5.99, -10.522], [-4.278, 8.224, -8.868], [-4.14, 4.184, -8.82], [-8.262, 4.177, -8.523], [0.056, 4.186, -8.587], [-0.276, 8.344, -8.596], [-6.17, 4.175, -7.269], [2.131, 4.158, -7.284], [2.066, 8.364, -7.271], [-2.089, 4.174, -7.321], [-2.276, 8.314, -7.232], [-2.09, 10.439, -5.897], [-6.258, 6.257, -5.899], [2.099, 6.252, -5.918], [-2.09, 2.114, -5.914], [-2.099, 6.21, -5.896], [-4.176, 2.088, -4.326], [-4.176, 6.264, -4.326], [-4.176, 10.439, -4.326], [0.0, 2.088, -4.326], [0.0, 6.264, -4.326], [-4.176, 4.176, -2.748], [-4.176, 8.351, -2.748], [0.0, 0.0, -2.748], [0.0, 4.176, -2.748], [0.0, 8.351, -2.748], [-6.264, 4.176, -1.374], [2.088, 4.176, -1.374], [2.088, 8.351, -1.374], [-2.088, 4.176, -1.374], [-2.088, 8.351, -1.374], [-2.088, 10.439, 0.0], [-6.264, 6.264, 0.0], [2.088, 6.264, 0.0], [-2.088, 2.088, 0.0], [-2.088, 6.264, 0.0], [-4.176, 2.088, 1.579], [-4.176, 6.264, 1.579], [-4.176, 10.439, 1.579], [0.0, 2.088, 1.579], [0.0, 6.264, 1.579], [-4.176, 4.176, 3.158], [-4.176, 8.351, 3.158], [0.0, 0.0, 3.158], [0.0, 4.176, 3.158], [0.0, 8.351, 3.158], [-6.264, 4.176, 4.531], [2.088, 4.176, 4.531], [2.088, 8.351, 4.531], [-2.088, 4.176, 4.531], [-2.088, 8.351, 4.531], [-2.0, 10.415, 5.934], [-6.278, 6.268, 5.848], [1.955, 6.278, 5.928], [-2.166, 2.087, 5.921], [-1.984, 6.256, 5.941], [-4.198, 10.52, 7.336], [0.034, 10.191, 7.657], [-0.01, 2.238, 7.401], [-4.192, 6.132, 7.393], [-0.029, 6.532, 7.664], [-4.455, 8.301, 8.715], [0.205, 0.18, 8.875], [-0.004, 4.258, 9.087], [-4.161, 4.062, 9.073], [0.468, 9.626, 10.36], [-2.491, 8.388, 10.371], [2.684, 8.618, 10.674], [-6.249, 4.144, 10.516], [-6.297, 8.399, 10.498], [-2.159, 4.314, 10.609], [-4.252, 10.408, 10.662], [-0.79, 6.637, 10.521], [-4.314, 6.383, 11.337], [0.355, 0.998, 12.747], [-1.305, 10.133, 12.615], [1.2, 6.74, 12.658], [-2.056, 4.253, 13.518], [-2.618, 1.289, 13.902], [-4.198, 10.606, 13.744], [-5.074, 4.678, 13.858], [0.879, 3.851, 13.854], [-1.72, 7.246, 13.796], [-4.234, 10.558, 17.041], [-2.58, 1.367, 17.117], [-5.074, 4.747, 17.099], [0.8, 3.881, 17.075], [-1.723, 7.245, 17.085], [0.348, 0.963, 16.614], [-2.14, 4.302, 16.699], [-4.635, 7.646, 16.589], [1.193, 6.802, 16.598], [-1.31, 10.171, 16.604], [0.361, 0.991, 19.712], [-2.142, 4.334, 19.762], [-4.642, 7.652, 19.699], [1.176, 6.839, 19.711], [-1.312, 10.144, 19.71], [0.784, 3.908, 20.198], [-1.735, 7.243, 20.219], [-4.243, 10.593, 20.098], [-2.553, 1.41, 20.21], [-5.077, 4.725, 20.182], [0.848, 3.927, 23.468], [-1.746, 7.298, 23.901], [-4.286, 10.614, 23.229], [-2.601, 1.456, 23.418], [-5.063, 4.729, 23.356], [1.106, 6.872, 22.993], [-1.344, 10.138, 22.969], [0.342, 1.022, 23.154], [-2.1, 4.404, 23.133], [-4.588, 7.648, 22.944]]}}], "notes_on_the_results": {"notes": ["in cells 1, 2 and 3 the two interfaces together are rich in the semiconductor's anions, as the search could choose among a face's endings and add atoms; a real contact with fewer to draw on could have another barrier", "at electron barriers under 0.19 eV the Fermi level is inside r²SCAN's own conduction band, whose electrons may hold the barrier up", "at hole barriers under −0.03 eV the Fermi level is inside r²SCAN's own valence band, whose holes may hold the barrier up", "in 1 of its 3 cells the two crystals have mixed, so the interface isn't abrupt: the barrier there is that of the mixed layer found, and not of the contact's own crystal and face, and the interface energy includes the heat of that reaction, as far as this thin cell and short search let it go", "the search could add or remove atoms at the chemical potentials given, as if from a reservoir, and the interface energy includes what that gained; had the two crystals been their only source, with pure elements left over or the alloy's proportions shifted, the same cells would give 0.07 J/m², or less if those elements reacted in turn", "along (001) this ordered alloy is a stack of pure planes, and the search tried only three of each face's four endings, so which parent compound's layer meets the contact, and a surplus of up to a plane, may come from that limit or from only a slight preference"]}, "run_times": ["structure search with the learned potential PET-MAD, 3 runs (108 to 163 atoms): 385 to 712 s each on 16 vCPUs (AMD EPYC).", "r²SCAN relaxation in our DFT code, 2 runs (108 to 128 atoms): 261 to 1,693 s each on 16 vCPUs (Intel Xeon).", "r²SCAN single point in our DFT code (108 atoms): 1,671 s on 16 vCPUs (Intel Xeon).", "r²SCAN relaxation in our DFT code (163 atoms): 94 s on 60 vCPUs (AMD EPYC).", "r²SCAN single point in our DFT code, 2 runs (128 to 163 atoms): 118 to 164 s each on 60 vCPUs (AMD EPYC)."]}